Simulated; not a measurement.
{"formula": "Ce2O2Te", "space_group": "I4/mmm", "property": "a calculation that gave no result", "of": {"calculation": "harmonic phonons", "settings": {"functional": "r2SCAN", "listed": true, "wide": true}}, "method": {"name": "harmonic phonons, for the crystal as relaxed in r²SCAN", "program": "dft"}, "notes": ["The remaining notes are on the crystal's structure and ground state.", "r²SCAN leaves the 4f electron of trivalent Ce at the Fermi level, which can make an insulator a metal. A partly filled 4f shell has several states in r²SCAN, and a calculation can end in one that is up to 0.1 eV per atom above the lowest.", "Beside the open 4f shell of trivalent Ce, Eu or Yb, the gap in r²SCAN usually opens at the 4f levels, and was 4 to 8 times too narrow in our tests on five oxides.", "r²SCAN can choose the wrong magnetic order, or give one to a crystal that really has none."], "caution": "Some of these results are doubtful; see the notes after them.", "structure": {"cell": {"a": 4.079, "c": 12.968}, "sites": [["Ce", "4e", 0, 0, 0.3414], ["O", "4d", 0, 0.5, 0.25], ["Te", "2a", 0, 0, 0]], "relaxed_in": "r²SCAN", "starting_structure": "a measured one from the Crystallography Open Database"}, "ground_state": {"method": "r²SCAN", "program": "dft", "energy_above_hull_meV_per_atom": 0, "magnetic_order": "ferromagnetic", "kind_of_order_is_decided_in_this_method": false}, "notes_on_the_results": {"notes": ["The spectrum isn't settled, since shifts of the atoms by about 0.003 Å changed the energy or the moments by more than harmonic forces allow.", "The remaining notes are on the crystal's structure and ground state.", "A distortion to a lower symmetry strains the crystal by up to 0.6% and shifts atoms by up to 0.03 Å, which is averaged out in the structure that is given."]}, "run_times": {"this_calculation": ["r²SCAN single point, 50 runs (spin-polarised): from 78 s (5 atoms, 960 k-points) to 78 min (10 atoms, 480 k-points) on 16 vCPUs, summing to 21 h.", "r²SCAN single point, with its SCF unconverged, 63 runs (spin-polarised): from 4.8 min (5 atoms, 960 k-points) to 76 min (20 atoms, 240 k-points) on 16 vCPUs, summing to 34 h.", "r²SCAN single point, stopped by an error, 2 runs (5 atoms, 960 k-points, spin-polarised): 5.0 to 9.1 min each on 16 vCPUs (Intel Xeon).", "Together these used 889 vCPU-hours."]}}